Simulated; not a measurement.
{"formula": "TlCu2TaS4", "space_group": "Ama2", "property": "Bader charges", "method": {"name": "r²SCAN, with Bader's analysis of the density", "program": "our DFT code", "known_error": "In our tests on over 100 crystals, our DFT code's and VASP's mean charges of an element differed by 0.01 e in the median, and by about 0.3 e at most, in perchlorates, where our DFT code's match a calculation with all the electrons."}, "notes": ["Sites are numbered by element in the order of the structure's list, and are given only where an element's atoms differ by 0.05 e or more.", "A Bader charge is not an oxidation state: in a salt it's usually smaller, and in an alloy it also counts how the atoms share the space.", "Our own script averages the atoms' charges, and gives any maximum of the density on a bond between two like atoms of a non-metal or metalloid to those atoms.", "The values leave out spin–orbit coupling.", "The remaining notes are on the crystal's structure and ground state.", "r²SCAN puts Cu's and Ag's filled d levels too high, so such a compound's gap is typically 0.6 to 1.1 eV too narrow, and can close.", "With spin–orbit coupling a gap in r²SCAN is usually too narrow, so it needn't be nearer the real one than the gap without."], "values": {"mean_charges_e": {"Tl": 0.73, "Cu": 0.48, "Ta": 1.92, "S": -0.9}, "charges_of_unlike_sites_e": {"S1": -0.97, "S2": -0.86, "S3": -0.89}, "mean_basin_volumes_Å3": {"Tl": 33.1, "Cu": 13.6, "Ta": 13.6, "S": 28.6}}, "structure": {"cell": {"a": 7.418, "b": 18.394, "c": 5.521}, "sites": [["Tl", "4b", 0.25, 0.1815, 0], ["Cu", "4a", 0, 0, 0.2265], ["Cu", "4b", 0.25, 0.394, 0.2084], ["Ta", "4b", 0.25, 0.3885, 0.7079], ["S", "4b", 0.25, 0.2909, 0.4539], ["S", "4b", 0.25, 0.493, 0.4715], ["S", "8c", 0, 0.106, 0.4525]], "relaxed_in": "r²SCAN", "starting_structure": "a measured one from the Crystallography Open Database"}, "ground_state": {"method": "r²SCAN", "program": "our DFT code", "energy_above_hull_meV_per_atom": 0, "magnetic_order": "none"}, "run_times": {"this_property": ["Our DFT code, r²SCAN single point with Bader charges (16 atoms, 135 k-points): 64 s on 4 vCPUs (AMD EPYC)."]}}